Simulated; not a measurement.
{"property": "hyperfine couplings of a paramagnetic defect, as ESR and ENDOR would see them", "host": "wurtzite AlN", "formula": "AlN", "defect": "Cr on a site of Al", "symbol": "Cr_Al", "charge": -1, "spin_S": "2", "method": "Every coupling is calculated by DFT, and not measured, in the plane-wave PAW program VASP 6.6.1 (a patched build), with the tensors as in Szász, Hornos, Marsman and Gali (Phys. Rev. B 88, 075202). Each is under its method's name: the screened hybrid HSE06; DD-PBE0, an unscreened hybrid with a share of 1/ε∞ = 0.236 of exact exchange (with ε∞ from r²SCAN in our DFT code); the meta-GGA r²SCAN; or the GGA PBEsol. With less exact exchange a trapped carrier tends to spread further. The cell has 160 sites, on r²SCAN's lattice from our DFT code, with the Γ point alone, a cutoff of 400 eV and the PAW files Al_GW, Cr_pv and N. The starting structure and the spin came from an earlier search over sites, shapes and spins, in r²SCAN and HSE06 in our DFT code. HSE06 relaxed it at that spin, aiming at forces under 0.05 eV/Å. Each method was then made self-consistent at that one structure and spin, from HSE06's orbitals. To show the one k-point's error, which is probably smaller in the hybrids, PBEsol was also run on a 2×2×2 Monkhorst–Pack mesh. The contact term includes VASP's perturbative term for the core's polarisation at Cr and N, which VASP finds with a GGA's potential in every method. It leaves out the frozen core's polarisation at Al. No zero-field splitting is given, since this method can't give one for spins on heavier atoms or on separate anions. The calculation is scalar-relativistic, with no spin–orbit coupling, and so has no g shift and no orbital term. It has no vibrations either. Nuclear spins, moments and abundances are from EasySpin's table, after Stone (IAEA INDC(NDS)-0658 and 0650).", "lab_check": "For transition-metal guests' own nuclei, the method missed its check against 28 measured couplings: HSE06's median error in a coupling's size was 39%, with 8 within 30%. DD-PBE0's was 39%, r²SCAN's 51% and PBEsol's 48%. Even the 16 d³ and d⁵ ions of V to Fe, which have little orbital moment, were all too small in size in HSE06, by 30 to 57%. The 5 d⁷ and d⁸ ions of Co, Ni and Cu, whose orbital term is left out, were all too large, by 15 to 216%. For nuclei other than transition-metal guests' own, the method passed its check against 73 measured couplings of 45 centres: HSE06's median error in a coupling's size was 7%, with 65 within 30%. DD-PBE0's was 7%, r²SCAN's 10% and PBEsol's 19%. HSE06's median error in 16 measured quadrupole couplings' sizes was 8%, and 58 of 71 centres had the point group of their source's model. Signs weren't checked, and many of the measured values were read from abstracts or from others' tables. Another 8 measured centres have no finished calculation.", "known_error": "In tests in HSE06 on a few centres, the largest coupling of the atom with the most spin changed by up to 7% in a cell twice as large (5 centres, in SiC, AlN, Si₃N₄ and HfO₂), by up to 3% with a higher cutoff and finer grids (9 centres), and by under 1% when relaxed further (10). In the first two of those tests, weaker couplings changed by up to 11% and 6%. All of those were at the Γ point. For five more centres in smaller cells of InGaZnO₄, In₂O₃ and ZnO, three of them at a mean-value point, the higher cutoff and finer grids changed none by over 4%. In narrower gaps the spin reaches further, and the errors are larger: for Se⁺ in Si, in PBEsol, 512 sites on a mesh changed the nearest Si's coupling by about 20%, and a weaker one by over a factor of two. Each PAW file was tested on a few small radicals or free ions, against all-electron X2C in PySCF in the same functional, with the coupling's operator by our own code. Each isotope below has VASP's error in a for the worst test with s-like spin, and for the worst with pure p or d spin, whose a comes from polarisation alone, where there was such a test. Those errors are percentages of the all-electron HSE06 value, and a positive one lies on the side away from zero. With p or d spin, much of r²SCAN's and PBEsol's difference from HSE06 in a is this error in the core's treatment, so b and the atoms' spins compare the functionals more fairly. The field gradients weren't tested in that way. Quadrupole couplings of B, Zn, Ga, Ge and In may be somewhat off. Searching 47 defects again, with three times the random moves, found a state that was over 0.1 eV lower at 5 of their 154 stable charges (3%), all in oxides.", "definitions": "Couplings are for H = S·A·I, with the state's whole spin S, and include the sign of the isotope's magnetic moment. The isotropic part a is the contact term. The axial part b is half of the dipolar principal value of largest size, so an axial tensor has a + 2b along its axis and a − b across it. At g = 2, 28.0 MHz splits a line by 1 mT. Vzz is the electric field gradient's principal value of largest size, and η is |Vxx − Vyy|/|Vzz|. In the methods other than HSE06, b and Vzz are from the principal values whose axes lie nearest to HSE06's. An atom's spin is the net spin, in electrons, of all the space that is nearer to it than to any other atom, so a vacancy's is shared among its neighbours. The parts by angular momentum are those within its PAW sphere, which misses much of a diffuse orbital and can take in some of a neighbour's. Places are in Å from the defect's middle. They and the axes are in the Cartesian frame of the primitive cell below. A small v is a vacancy.", "notes": ["Spin lies in the d shell of Cr. Except in high-spin d⁵ and octahedral d³, the missing orbital term can change its couplings by up to a factor of three, or even their sign.", "The quadrupole coupling of Al may be somewhat too small, through its PAW file."], "structure_in_HSE06": {"in_words": "One Cr lies on a 4-fold site of Al, with 4 N at 2.03 to 2.07 Å.", "atoms_as_element_x_y_z_spin": ["Cr 0.00 0.00 0.00 3.58", "N 0.00 0.00 2.03 0.04", "N 0.00 1.97 -0.63 0.05", "N -1.71 -0.99 -0.63 0.05", "N 1.71 -1.00 -0.63 0.05"]}, "spin_on_all_atoms_by_element": {"HSE06": {"Al": 0.17, "Cr": 3.58, "N": 0.25}, "DD-PBE0": {"Al": 0.17, "Cr": 3.57, "N": 0.26}, "r²SCAN": {"Al": 0.19, "Cr": 3.52, "N": 0.29}, "PBEsol": {"Al": 0.25, "Cr": 3.4, "N": 0.35}, "PBEsol on the mesh": {"Al": 0.25, "Cr": 3.4, "N": 0.35}}, "isotopes": {"⁵³Cr": {"I": "3/2", "γ/2π_MHz/T": -2.411, "Q_barn": -0.15, "natural_abundance_percent": 9.501, "tests_on_radicals": {"with pure d spin": {"all_electron_a_in_HSE06_MHz": 62.9, "VASP's_error_percent": {"HSE06": 1, "r²SCAN": 27, "PBEsol": 7}}}}, "²⁷Al": {"I": "5/2", "γ/2π_MHz/T": 11.103, "Q_barn": 0.1466, "natural_abundance_percent": 100.0, "tests_on_radicals": {"with s-like spin": {"all_electron_a_in_HSE06_MHz": 640, "VASP's_error_percent": {"HSE06": -1, "r²SCAN": -5, "PBEsol": 0}}, "with pure p spin": {"all_electron_a_in_HSE06_MHz": -118, "VASP's_error_percent": {"HSE06": 4, "r²SCAN": 11, "PBEsol": -4}}, "VASP's_error_in_b_in_HSE06_percent": 0}}, "¹⁴N": {"I": "1", "γ/2π_MHz/T": 3.078, "Q_barn": 0.02044, "natural_abundance_percent": 99.632, "tests_on_radicals": {"with s-like spin": {"all_electron_a_in_HSE06_MHz": 127, "VASP's_error_percent": {"HSE06": 2, "r²SCAN": 13, "PBEsol": 5}}, "with pure p spin": {"all_electron_a_in_HSE06_MHz": 26.2, "VASP's_error_percent": {"HSE06": 6, "r²SCAN": 67, "PBEsol": 22}}, "VASP's_error_in_b_in_HSE06_percent": 3}}}, "about_the_shells": "No symmetry was imposed on the runs. The approximate point group has those of the crystal's operations that keep the nearby atoms within 0.07 Å (0.2 Å in a flexible network, if its bonds match), and the main spins and their couplings within 15%, in HSE06 or on a mesh if one was run. Spins and tensors are averaged over it, since the supercell and its k-point often have less symmetry than the defect. Where they split like nuclei by more than that, the group found is too low. A shell is the nuclei of one element that lie about as far from the defect's middle and whose principal values match within about 5% of the largest, by symmetry or by chance. Its values are their mean, and its place, neighbours and axis are those of one of them. Only the defect's own atoms, those with the most spin and the most strongly coupled are given, and none that lies nearly as close to the defect's image in the next cell. The values are for one frozen structure, whose spin can be gathered on fewer atoms than ESR finds. A real centre that hops or tunnels between like distortions shows their average, and one on another of the host's sites may differ.", "approximate_point_group": "C3v", "shells": [{"nucleus": "⁵³Cr", "count": 1, "role": "the defect's own and the one with the most spin in HSE06", "place_Å": "0.00 0.00 0.00", "neighbours": "4 N at 2.03 to 2.07 Å", "spin_on_each_atom": {"HSE06": 3.579, "DD-PBE0": 3.57, "r²SCAN": 3.515, "PBEsol": 3.399, "PBEsol on the mesh": 3.403}, "spin_in_its_sphere_in_HSE06": {"s": 0.029, "p": 0.062, "d": 3.37}, "isotropic_a_MHz": {"HSE06": 21.9, "DD-PBE0": 22.0, "r²SCAN": 16.1, "PBEsol": 18.8, "PBEsol on the mesh": 18.7}, "core's_part_of_a_in_HSE06_MHz": 48.4, "axial_b_MHz": {"HSE06": 6.56, "DD-PBE0": 6.54, "r²SCAN": 6.3, "PBEsol": 5.78, "PBEsol on the mesh": 5.8}, "principal_values_in_HSE06_MHz": [35.1, 15.4, 15.4], "axis_of_b_in_HSE06": "0.00 0.00 1.00", "quadrupole_coupling_eQVzz/h_MHz": {"HSE06": -49.6, "DD-PBE0": -49.4, "r²SCAN": -48.3, "PBEsol": -43.7, "PBEsol on the mesh": -43.8}, "η_in_HSE06": 0.0}, {"nucleus": "²⁷Al", "count": 3, "place_Å": "1.55 -0.90 2.50", "from_the_nearest_atom_with_the_most_spin_Å": 3.08, "neighbours": "4 N at 1.86 to 1.91 Å", "spin_on_each_atom": {"HSE06": 0.01, "DD-PBE0": 0.01, "r²SCAN": 0.011, "PBEsol": 0.015, "PBEsol on the mesh": 0.015}, "spin_in_its_sphere_in_HSE06": {"s": 0.002, "p": 0.003, "d": 0.001}, "isotropic_a_MHz": {"HSE06": 4.35, "DD-PBE0": 4.42, "r²SCAN": 5.07, "PBEsol": 5.49, "PBEsol on the mesh": 5.33}, "axial_b_MHz": {"HSE06": 0.58, "DD-PBE0": 0.58, "r²SCAN": 0.56, "PBEsol": 0.54, "PBEsol on the mesh": 0.54}, "principal_values_in_HSE06_MHz": [5.52, 3.95, 3.58], "axis_of_b_in_HSE06": "0.68 -0.39 0.63", "quadrupole_coupling_eQVzz/h_MHz": {"HSE06": -3.91, "DD-PBE0": -3.9, "r²SCAN": -3.7, "PBEsol": -3.59, "PBEsol on the mesh": -3.58}, "η_in_HSE06": 0.85}, {"nucleus": "²⁷Al", "count": 6, "place_Å": "1.55 2.70 0.01", "from_the_nearest_atom_with_the_most_spin_Å": 3.12, "neighbours": "4 N at 1.83 to 1.91 Å", "spin_on_each_atom": {"HSE06": 0.019, "DD-PBE0": 0.019, "r²SCAN": 0.021, "PBEsol": 0.027, "PBEsol on the mesh": 0.027}, "spin_in_its_sphere_in_HSE06": {"s": 0.002, "p": 0.003, "d": 0.003}, "isotropic_a_MHz": {"HSE06": 4.05, "DD-PBE0": 4.13, "r²SCAN": 4.83, "PBEsol": 5.67, "PBEsol on the mesh": 5.61}, "axial_b_MHz": {"HSE06": 0.56, "DD-PBE0": 0.56, "r²SCAN": 0.54, "PBEsol": 0.54, "PBEsol on the mesh": 0.54}, "principal_values_in_HSE06_MHz": [5.17, 3.8, 3.19], "axis_of_b_in_HSE06": "0.56 0.83 0.08", "quadrupole_coupling_eQVzz/h_MHz": {"HSE06": -5.06, "DD-PBE0": -5.06, "r²SCAN": -4.85, "PBEsol": -4.76, "PBEsol on the mesh": -4.74}, "η_in_HSE06": 0.36}, {"nucleus": "²⁷Al", "count": 3, "place_Å": "-1.58 -0.92 -2.47", "from_the_nearest_atom_with_the_most_spin_Å": 3.08, "neighbours": "4 N at 1.85 to 1.91 Å", "spin_on_each_atom": {"HSE06": 0.004, "DD-PBE0": 0.004, "r²SCAN": 0.004, "PBEsol": 0.006, "PBEsol on the mesh": 0.006}, "spin_in_its_sphere_in_HSE06": {"s": 0.001, "p": 0.001, "d": 0.001}, "isotropic_a_MHz": {"HSE06": 2.22, "DD-PBE0": 2.27, "r²SCAN": 2.43, "PBEsol": 2.91, "PBEsol on the mesh": 2.84}, "axial_b_MHz": {"HSE06": 0.67, "DD-PBE0": 0.67, "r²SCAN": 0.65, "PBEsol": 0.63, "PBEsol on the mesh": 0.63}, "principal_values_in_HSE06_MHz": [3.57, 1.59, 1.52], "axis_of_b_in_HSE06": "0.47 0.27 0.84", "quadrupole_coupling_eQVzz/h_MHz": {"HSE06": -2.08, "DD-PBE0": -2.07, "r²SCAN": -1.89, "PBEsol": -1.82, "PBEsol on the mesh": -1.86}, "η_in_HSE06": 0.48}, {"nucleus": "¹⁴N", "count": 1, "place_Å": "0.00 0.00 2.03", "from_the_nearest_atom_with_the_most_spin_Å": 2.03, "neighbours": "3 Al at 1.86 Å and 1 Cr at 2.03 Å", "spin_on_each_atom": {"HSE06": 0.038, "DD-PBE0": 0.039, "r²SCAN": 0.036, "PBEsol": 0.043, "PBEsol on the mesh": 0.043}, "spin_in_its_sphere_in_HSE06": {"s": -0.003, "p": -0.007}, "isotropic_a_MHz": {"HSE06": -2.25, "DD-PBE0": -2.22, "r²SCAN": -1.45, "PBEsol": -2.26, "PBEsol on the mesh": -2.27}, "core's_part_of_a_in_HSE06_MHz": 0.04, "axial_b_MHz": {"HSE06": -0.42, "DD-PBE0": -0.42, "r²SCAN": -0.54, "PBEsol": -0.6, "PBEsol on the mesh": -0.6}, "principal_values_in_HSE06_MHz": [-3.09, -1.83, -1.83], "axis_of_b_in_HSE06": "0.00 0.00 1.00", "quadrupole_coupling_eQVzz/h_MHz": {"HSE06": 0.21, "DD-PBE0": 0.23, "r²SCAN": 0.41, "PBEsol": 0.6, "PBEsol on the mesh": 0.57}, "η_in_HSE06": 0.0}, {"nucleus": "¹⁴N", "count": 3, "place_Å": "-1.71 -0.99 -0.63", "from_the_nearest_atom_with_the_most_spin_Å": 2.07, "neighbours": "3 Al at 1.83 to 1.85 Å and 1 Cr at 2.07 Å", "spin_on_each_atom": {"HSE06": 0.053, "DD-PBE0": 0.055, "r²SCAN": 0.063, "PBEsol": 0.072, "PBEsol on the mesh": 0.072}, "spin_in_its_sphere_in_HSE06": {"s": -0.001, "p": 0.005}, "isotropic_a_MHz": {"HSE06": -0.48, "DD-PBE0": -0.47, "r²SCAN": 0.32, "PBEsol": -0.68, "PBEsol on the mesh": -0.56}, "core's_part_of_a_in_HSE06_MHz": -0.17, "axial_b_MHz": {"HSE06": -0.37, "DD-PBE0": -0.37, "r²SCAN": -0.4, "PBEsol": -0.42, "PBEsol on the mesh": -0.41}, "principal_values_in_HSE06_MHz": [-1.22, -0.16, -0.08], "axis_of_b_in_HSE06": "0.27 0.16 0.95", "quadrupole_coupling_eQVzz/h_MHz": {"HSE06": 0.42, "DD-PBE0": 0.42, "r²SCAN": 0.43, "PBEsol": 0.43, "PBEsol on the mesh": 0.41}, "η_in_HSE06": 0.27}, {"nucleus": "¹⁴N", "count": 6, "place_Å": "-4.68 -0.90 -0.58", "from_the_nearest_atom_with_the_most_spin_Å": 4.8, "neighbours": "4 Al at 1.87 to 1.90 Å", "spin_on_each_atom": {"HSE06": 0.003, "DD-PBE0": 0.003, "r²SCAN": 0.004, "PBEsol": 0.005, "PBEsol on the mesh": 0.004}, "spin_in_its_sphere_in_HSE06": {"p": 0.002}, "isotropic_a_MHz": {"HSE06": 0.41, "DD-PBE0": 0.41, "r²SCAN": 0.53, "PBEsol": 0.62, "PBEsol on the mesh": 0.69}, "core's_part_of_a_in_HSE06_MHz": -0.03, "axial_b_MHz": {"HSE06": 0.08, "DD-PBE0": 0.08, "r²SCAN": 0.09, "PBEsol": 0.09, "PBEsol on the mesh": 0.09}, "principal_values_in_HSE06_MHz": [0.57, 0.33, 0.32], "axis_of_b_in_HSE06": "0.98 0.13 0.15", "quadrupole_coupling_eQVzz/h_MHz": {"HSE06": -0.32, "DD-PBE0": -0.32, "r²SCAN": -0.32, "PBEsol": -0.3, "PBEsol on the mesh": -0.29}, "η_in_HSE06": 0.13}, {"nucleus": "²⁷Al", "count": 6, "place_Å": "1.55 4.48 2.50", "from_the_nearest_atom_with_the_most_spin_Å": 5.36, "neighbours": "4 N at 1.88 to 1.90 Å", "spin_on_each_atom": {"HSE06": 0.0, "DD-PBE0": 0.001, "r²SCAN": 0.001, "PBEsol": 0.001, "PBEsol on the mesh": 0.001}, "isotropic_a_MHz": {"HSE06": 0.29, "DD-PBE0": 0.3, "r²SCAN": 0.47, "PBEsol": 0.61, "PBEsol on the mesh": 0.51}, "axial_b_MHz": {"HSE06": 0.14, "DD-PBE0": 0.14, "r²SCAN": 0.14, "PBEsol": 0.14, "PBEsol on the mesh": 0.14}, "principal_values_in_HSE06_MHz": [0.57, 0.16, 0.14], "axis_of_b_in_HSE06": "0.25 0.85 0.46", "quadrupole_coupling_eQVzz/h_MHz": {"HSE06": 1.95, "DD-PBE0": 1.95, "r²SCAN": 1.93, "PBEsol": 1.91, "PBEsol on the mesh": 1.88}, "η_in_HSE06": 0.48}], "agreement_between_methods": {"about": "Each is against HSE06. The overlap is 1 − Σ|s − s′|/Σ(|s| + |s′|) over all atoms, and is 1 where their spins are the same. The counts and the mean are over the shells above that have a principal value of 5 MHz or more in HSE06, and the mean is of the changes' sizes, in the principal value whose axis lies nearest to that of HSE06's largest. DD-PBE0 has nearly HSE06's share of exact exchange in this host, so their agreement is little test.", "DD-PBE0": {"overlap_of_the_atoms'_spins": 1.0, "shells_with_the_same_sign_of_a": "3 of 3", "same_strongest_shell": true, "mean_change_in_the_largest_principal_value_percent": 1}, "r²SCAN": {"overlap_of_the_atoms'_spins": 0.98, "shells_with_the_same_sign_of_a": "3 of 3", "same_strongest_shell": true, "mean_change_in_the_largest_principal_value_percent": 15}, "PBEsol": {"overlap_of_the_atoms'_spins": 0.95, "shells_with_the_same_sign_of_a": "3 of 3", "same_strongest_shell": true, "mean_change_in_the_largest_principal_value_percent": 21}}, "host_crystal": {"space_group": "P6_3mc", "primitive_cell_Å": ["3.1071 0.0000 0.0000", "-1.5536 2.6908 0.0000", "0.0000 0.0000 4.9789"], "supercell_matrix": [[-4, 0, 0], [1, -2, 2], [2, 5, 0]], "nearest_image_Å": 12.4}, "run_times": ["a rough start in PBEsol or PBEsol+U, an HSE06 relaxation, and the couplings in HSE06 and then in the three other methods, and in PBEsol on a mesh, in VASP (160 atoms): 3,440 s on 16 vCPUs (AMD EPYC)."]}